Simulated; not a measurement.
{"material": "amorphous Si₀.₆Mg₀.₄O₁.₁₆N₀.₂₉ on monolayer MoS₂", "family": "amorphous insulators on monolayer channels", "design": {"channel": "MoS2", "host": "Si", "guest": "Mg", "share": 0.4, "nitrogen": 0.2}, "what": "one periodic stack of amorphous Si₀.₆Mg₀.₄O₁.₁₆N₀.₂₉ and monolayer MoS₂, with two interfaces", "formula": "Mg22Mo12H8N16O68S24Si33", "method": "A stack is periodic, with one perfect trigonal prismatic sheet of 12 formula units between the two faces of a film of the insulator. The film was melted and quenched alone by the learned potential PET-MAD, with every mass set to 25 u, and four hydrogens on each face, which extra anions balance (two H₂O in an oxide). Restraints kept it within 21 Å, the anions apart, and each hydrogen on an anion near its face. That potential, with D3's dispersion, laid the sheet on the film and set the stack's height. Then r²SCAN+rVV10 relaxed its atoms for up to about eight steps at Γ, and r²SCAN at one other k-point lined up the sheet and the film's middle by the potentials at their atoms. The insulator's edges are medians over 6 cells of the glass alone, which PET-MAD quenched and r²SCAN relaxed. They are from PBE0 with 1/ε∞ of exact exchange, in one snapshot of PET-MAD's zero-point and 300 K vibrations. The sheet is cut from the 2H crystal, as r²SCAN+rVV10 relaxes that. Its edges are the free sheet's in HSE06, each moved as spin–orbit coupling moves r²SCAN's. The code is our DFT code, but for the crystal, the spin–orbit shifts and the glass's ε∞, which are VASP's.", "check_against_measurements": {"summary": "This method failed its check, against 20 barriers for holes by photoemission on MoS₂ and WS₂ of one or more layers. A change of insulator was 1.31 eV off (root mean square), where 0.5 was allowed and predicting no change gives 1.28. The values were 1.0 eV off, and the worst, one each of TiO₂ and ZnO, 2.5 eV. Three changes of channel on silica were 0.95 eV off, against 0.57. Six conduction edges by internal photoemission were from 0.4 eV too low to 1.4 eV too high. These figures are from before hydrogen was tethered to the anions in the melt. The channel's gap, which the barrier for electrons subtracts, is unchecked, as are the density, the permittivity and the bonds.", "properties": {}}, "caveats": ["The barriers rest on the dipoles of the film's faces, which the potential and the assumed amount of hydrogen set, and the standard errors leave that out. The potential feels no long-range field, and nothing keeps a film unpolarised. So a stack's barriers are for the film's middle, between faces whose own can differ by 2 eV. An insulator that is grown on a sheet may meet it quite differently, and its screening of the sheet's gap isn't included.", "A stack has a gap if r²SCAN gives it over 0.3 eV at its one k-point. The others are averaged in, and the mean is unsound if they are the majority.", "By our own rule, a cell is partly crystallised if its cations' strongest Bragg peak is over half a perfect crystal's. Glassy ones have 0.15 to 0.4 of it, and some lie between.", "The hybrid's gaps of these glasses can miss those of real films by about 2 eV either way. Silica's is 9.9 eV against a measured 8.9 (Afanas'ev and Stesmans, 2000).", "The quick quench leaves defects in some films, such as molecules of water, or silicon with under four anions."], "against_photoemission": "This very pair wasn't compared. In the check's SiO₂ on monolayer MoS₂, the insulator's conduction edge over the channel's valence edge is 1.41 eV above one group's measured value. In the check's SiO₂ on multilayer MoS₂, the insulator's conduction edge over the channel's valence edge is 0.97 eV above one group's measured value. Nitrogen moves the valence edge, and this design may miss by another amount.", "this_stack": {"electron_barrier_ev": 2.475, "hole_barrier_ev": 1.877, "r2scan_gap_at_one_k_point_ev": 1.971}, "mean_of_all_stacks": {"electron_barrier_ev": 2.401, "hole_barrier_ev": 1.954, "percent_with_a_gap": 93.75}, "partly_crystallised": false, "strongest_bragg_peak_of_the_cations": 0.19, "closest_pair_across_without_hydrogen": {"atoms": "S–O", "angstrom": 2.88}, "hydrogens_on_no_anion": 0, "oxygens_with_two_or_more_hydrogens": 0, "silicons_with_under_four_anions": 0, "quench_ps": 15.0, "structure_from_learned_potential": {"lattice_angstrom": [[11.0, 0.0, 0.0], [-5.5, 9.526, 0.0], [0.0, 0.0, 27.304]], "sites_fractional": [["Mo", 0.1723, 0.6705, 0.0495], ["S", 0.8374, 0.3365, 0.9922], ["S", 0.8355, 0.3354, 0.1051], ["Mo", 0.3383, 0.0038, 0.0503], ["S", 0.0054, 0.6723, 0.9932], ["S", 0.0044, 0.6691, 0.1066], ["Mo", 0.1711, 0.1703, 0.0498], ["S", 0.8384, 0.8375, 0.993], ["S", 0.8369, 0.8376, 0.1069], ["Mo", 0.339, 0.5043, 0.0491], ["S", 0.0047, 0.1693, 0.9924], ["S", 0.0038, 0.171, 0.1065], ["Mo", 0.5054, 0.8372, 0.0496], ["S", 0.172, 0.5043, 0.9922], ["S", 0.1727, 0.5038, 0.1056], ["Mo", 0.5043, 0.3369, 0.0496], ["S", 0.1721, 0.0034, 0.9937], ["S", 0.1716, 0.0046, 0.1073], ["Mo", 0.6712, 0.6706, 0.0497], ["S", 0.3374, 0.3366, 0.9926], ["S", 0.3382, 0.3383, 0.1064], ["Mo", 0.8376, 0.0038, 0.0496], ["S", 0.5059, 0.6712, 0.9925], ["S", 0.5045, 0.6705, 0.1064], ["Mo", 0.6697, 0.1691, 0.0488], ["S", 0.3387, 0.8379, 0.993], ["S", 0.3387, 0.8367, 0.1068], ["Mo", 0.8368, 0.5033, 0.0493], ["S", 0.5028, 0.1694, 0.9927], ["S", 0.5055, 0.1713, 0.1065], ["Mo", 0.0045, 0.8377, 0.0503], ["S", 0.6707, 0.5043, 0.9927], ["S", 0.671, 0.5037, 0.1064], ["Mo", 0.0047, 0.3366, 0.049], ["S", 0.6715, 0.003, 0.9922], ["S", 0.6712, 0.0048, 0.1063], ["Mg", 0.2624, 0.4412, 0.4167], ["Si", 0.0167, 0.8695, 0.8496], ["N", 0.4029, 0.6009, 0.7007], ["O", 0.675, 0.2399, 0.8638], ["O", 0.1616, 0.7829, 0.6601], ["O", 0.0765, 0.3716, 0.2871], ["Mg", 0.127, 0.4696, 0.5151], ["O", 0.8402, 0.87, 0.5327], ["O", 0.2339, 0.0528, 0.4128], ["O", 0.3512, 0.0302, 0.6304], ["Si", 0.3404, 0.4134, 0.5929], ["O", 0.4163, 0.2431, 0.4799], ["O", 0.6648, 0.7796, 0.642], ["O", 0.8599, 0.411, 0.2746], ["Si", 0.5558, 0.6295, 0.6674], ["O", 0.9257, 0.5141, 0.8885], ["Si", 0.5954, 0.0853, 0.4797], ["Si", 0.0578, 0.8549, 0.6563], ["Mg", 0.81, 0.1924, 0.841], ["O", 0.9047, 0.3444, 0.7772], ["N", 0.6365, 0.5726, 0.7066], ["Si", 0.8315, 0.3775, 0.5016], ["Si", 0.0405, 0.6689, 0.4694], ["Si", 0.7886, 0.5977, 0.6851], ["Si", 0.0505, 0.1007, 0.8471], ["O", 0.553, 0.0732, 0.7802], ["O", 0.3117, 0.7954, 0.5875], ["Si", 0.2081, 0.5298, 0.3003], ["O", 0.4378, 0.5953, 0.4501], ["Mg", 0.1058, 0.713, 0.5775], ["O", 0.3076, 0.3195, 0.7105], ["O", 0.1991, 0.2571, 0.4405], ["O", 0.9378, 0.4314, 0.3674], ["O", 0.2024, 0.6602, 0.2789], ["O", 0.1266, 0.0516, 0.5271], ["O", 0.7753, 0.5854, 0.6231], ["Mg", 0.0657, 0.5658, 0.6788], ["O", 0.4598, 0.4121, 0.3331], ["Si", 0.8036, 0.3758, 0.3313], ["Mg", 0.2017, 0.0514, 0.591], ["O", 0.9649, 0.1733, 0.8618], ["O", 0.3717, 0.8352, 0.6973], ["O", 0.4921, 0.2424, 0.388], ["Si", 0.2499, 0.4276, 0.6913], ["Mg", 0.3135, 0.8514, 0.4039], ["Si", 0.9432, 0.3374, 0.2506], ["N", 0.1204, 0.6947, 0.4139], ["O", 0.0772, 0.0026, 0.8885], ["N", 0.5449, 0.6758, 0.3539], ["O", 0.1214, 0.0185, 0.6708], ["Si", 0.8263, 0.5626, 0.8606], ["O", 0.2088, 0.5311, 0.3613], ["N", 0.6115, 0.5934, 0.2596], ["O", 0.1077, 0.4518, 0.4432], ["Si", 0.9872, 0.9211, 0.5043], ["Mg", 0.6167, 0.0653, 0.3849], ["N", 0.7323, 0.9843, 0.3462], ["O", 0.2051, 0.2138, 0.8213], ["Mg", 0.7, 0.7027, 0.577], ["O", 0.523, 0.2934, 0.7956], ["Si", 0.569, 0.4005, 0.3697], ["O", 0.6579, 0.4695, 0.8697], ["O", 0.0425, 0.8475, 0.5971], ["N", 0.3077, 0.4564, 0.5349], ["O", 0.2312, 0.4164, 0.6314], ["Si", 0.3494, 0.8858, 0.642], ["N", 0.3022, 0.0517, 0.7482], ["Si", 0.4788, 0.8645, 0.5669], ["O", 0.8546, 0.1687, 0.2552], ["Mg", 0.2301, 0.8347, 0.7627], ["Si", 0.5759, 0.3016, 0.855], ["Si", 0.4702, 0.1477, 0.7598], ["Si", 0.9448, 0.2653, 0.7279], ["Si", 0.5794, 0.8411, 0.3329], ["O", 0.1389, 0.8261, 0.834], ["O", 0.9354, 0.3391, 0.5277], ["Mg", 0.135, 0.0982, 0.7505], ["Mg", 0.2605, 0.2491, 0.5105], ["O", 0.5976, 0.5074, 0.4162], ["Si", 0.4463, 0.7584, 0.7266], ["Si", 0.4609, 0.5938, 0.5133], ["Si", 0.0811, 0.5305, 0.3981], ["O", 0.319, 0.2575, 0.5884], ["O", 0.7178, 0.457, 0.343], ["O", 0.0064, 0.7893, 0.4886], ["Si", 0.8145, 0.4681, 0.6007], ["O", 0.6999, 0.2101, 0.3345], ["O", 0.9248, 0.7559, 0.6917], ["O", 0.965, 0.135, 0.7448], ["O", 0.7007, 0.9851, 0.8221], ["Mg", 0.8245, 0.972, 0.4067], ["O", 0.4515, 0.8714, 0.3541], ["Si", 0.7217, 0.2961, 0.6855], ["Mg", 0.6896, 0.9778, 0.6674], ["N", 0.6791, 0.26, 0.4774], ["N", 0.6219, 0.8771, 0.7338], ["Mg", 0.3716, 0.8367, 0.2768], ["Mg", 0.6581, 0.0672, 0.2773], ["O", 0.7039, 0.7859, 0.4362], ["Mg", 0.6065, 0.4051, 0.4921], ["O", 0.8948, 0.5157, 0.4638], ["Si", 0.4945, 0.5573, 0.3049], ["O", 0.5272, 0.9289, 0.6235], ["O", 0.4068, 0.7955, 0.7837], ["N", 0.792, 0.1934, 0.6937], ["N", 0.5217, 0.7552, 0.539], ["O", 0.128, 0.6514, 0.5142], ["O", 0.3476, 0.5291, 0.2825], ["Mg", 0.693, 0.8807, 0.4965], ["O", 0.4194, 0.2225, 0.8798], ["Mg", 0.9227, 0.1248, 0.3169], ["O", 0.5911, 0.5639, 0.5198], ["O", 0.553, 0.8427, 0.2743], ["Si", 0.5794, 0.6487, 0.4129], ["O", 0.8467, 0.5472, 0.8027], ["O", 0.0285, 0.0987, 0.3675], ["N", 0.4533, 0.0248, 0.4404], ["Si", 0.5745, 0.9389, 0.7846], ["Mg", 0.3329, 0.1511, 0.6785], ["Mg", 0.4959, 0.4124, 0.7447], ["O", 0.5554, 0.2396, 0.7082], ["O", 0.706, 0.3217, 0.6275], ["O", 0.9798, 0.5341, 0.6117], ["O", 0.9961, 0.3983, 0.1964], ["Mg", 0.8195, 0.9513, 0.7729], ["O", 0.6939, 0.0255, 0.4539], ["O", 0.885, 0.7274, 0.872], ["Si", 0.1171, 0.1054, 0.4153], ["N", 0.0961, 0.4062, 0.7086], ["O", 0.4946, 0.528, 0.6172], ["O", 0.0786, 0.6324, 0.7509], ["O", 0.7727, 0.4544, 0.5436], ["Si", 0.9248, 0.5018, 0.7631], ["N", 0.8311, 0.4721, 0.7073], ["O", 0.9809, 0.9939, 0.4504], ["N", 0.9856, 0.9555, 0.8045], ["Si", 0.3989, 0.143, 0.4342], ["O", 0.4707, 0.0303, 0.2564], ["O", 0.5421, 0.0047, 0.5329], ["H", 0.6968, 0.5838, 0.2654], ["H", 0.02, 0.4941, 0.1909], ["H", 0.4447, 0.0995, 0.2499], ["H", 0.6317, 0.672, 0.2362], ["H", 0.4091, 0.1871, 0.9127], ["H", 0.1395, 0.7552, 0.8547], ["H", 0.8931, 0.455, 0.9172], ["H", 0.2822, 0.2136, 0.8392]]}, "structure_after_r2scan": {"lattice_angstrom": [[11.0, 0.0, 0.0], [-5.5, 9.526, 0.0], [0.0, 0.0, 27.304]], "sites_fractional": [["Mo", 0.2076, 0.6988, 0.0484], ["S", 0.8739, 0.3637, 0.9912], ["S", 0.8719, 0.3644, 0.1042], ["Mo", 0.374, 0.0319, 0.049], ["S", 0.0418, 0.7003, 0.9912], ["S", 0.0403, 0.6978, 0.1055], ["Mo", 0.2076, 0.1989, 0.0486], ["S", 0.8746, 0.8657, 0.9912], ["S", 0.874, 0.8656, 0.1056], ["Mo", 0.3744, 0.5323, 0.0483], ["S", 0.0415, 0.1985, 0.9911], ["S", 0.0406, 0.1989, 0.1057], ["Mo", 0.5411, 0.8653, 0.0483], ["S", 0.2075, 0.5322, 0.9911], ["S", 0.2075, 0.5319, 0.1054], ["Mo", 0.5409, 0.3658, 0.0484], ["S", 0.2085, 0.0324, 0.9917], ["S", 0.2074, 0.0322, 0.106], ["Mo", 0.7077, 0.699, 0.0483], ["S", 0.374, 0.3654, 0.9912], ["S", 0.3746, 0.366, 0.1057], ["Mo", 0.8745, 0.0323, 0.0483], ["S", 0.5409, 0.6988, 0.9911], ["S", 0.541, 0.6987, 0.1056], ["Mo", 0.7065, 0.1975, 0.0479], ["S", 0.3741, 0.8657, 0.9913], ["S", 0.3744, 0.8649, 0.1058], ["Mo", 0.8741, 0.5322, 0.0477], ["S", 0.5396, 0.1982, 0.9913], ["S", 0.5414, 0.1992, 0.1057], ["Mo", 0.0411, 0.8657, 0.0486], ["S", 0.7074, 0.5324, 0.991], ["S", 0.7081, 0.5324, 0.1054], ["Mo", 0.0408, 0.3649, 0.0483], ["S", 0.7076, 0.0313, 0.9908], ["S", 0.7076, 0.0322, 0.1055], ["Mg", 0.2537, 0.4325, 0.4169], ["Si", 0.0074, 0.8672, 0.8503], ["N", 0.3933, 0.5949, 0.7013], ["O", 0.6804, 0.2526, 0.8633], ["O", 0.1521, 0.7787, 0.661], ["O", 0.0669, 0.3586, 0.2893], ["Mg", 0.118, 0.4613, 0.5154], ["O", 0.8305, 0.8616, 0.5324], ["O", 0.2263, 0.0476, 0.4121], ["O", 0.3407, 0.0235, 0.6301], ["Si", 0.3302, 0.4054, 0.5939], ["O", 0.4067, 0.2362, 0.4796], ["O", 0.6549, 0.7721, 0.6424], ["O", 0.8559, 0.4043, 0.2744], ["Si", 0.5458, 0.6221, 0.6678], ["O", 0.9021, 0.518, 0.8975], ["Si", 0.5868, 0.0781, 0.48], ["Si", 0.0468, 0.8482, 0.6569], ["Mg", 0.8007, 0.1865, 0.838], ["O", 0.8959, 0.3392, 0.7777], ["N", 0.6258, 0.5658, 0.7077], ["Si", 0.8228, 0.3707, 0.5024], ["Si", 0.0322, 0.661, 0.4695], ["Si", 0.7778, 0.5902, 0.6862], ["Si", 0.0419, 0.0981, 0.8473], ["O", 0.5441, 0.0689, 0.7819], ["O", 0.3007, 0.7874, 0.5879], ["Si", 0.1995, 0.5182, 0.3008], ["O", 0.4289, 0.5852, 0.4506], ["Mg", 0.094, 0.7066, 0.5765], ["O", 0.2954, 0.313, 0.7113], ["O", 0.1873, 0.2481, 0.4414], ["O", 0.9302, 0.423, 0.3676], ["O", 0.1917, 0.6455, 0.2774], ["O", 0.117, 0.0438, 0.5274], ["O", 0.7644, 0.5767, 0.6244], ["Mg", 0.0587, 0.5627, 0.6795], ["O", 0.454, 0.4032, 0.3327], ["Si", 0.7975, 0.3682, 0.3308], ["Mg", 0.189, 0.0438, 0.5917], ["O", 0.9559, 0.171, 0.8616], ["O", 0.361, 0.8274, 0.6972], ["O", 0.487, 0.2351, 0.3882], ["Si", 0.2392, 0.4221, 0.6917], ["Mg", 0.306, 0.8421, 0.4048], ["Si", 0.9384, 0.3291, 0.2509], ["N", 0.1109, 0.6868, 0.4138], ["O", 0.0673, 0.0002, 0.8894], ["N", 0.5358, 0.6658, 0.3542], ["O", 0.1101, 0.0125, 0.6708], ["Si", 0.8117, 0.561, 0.8617], ["O", 0.2018, 0.5246, 0.3616], ["N", 0.6028, 0.5849, 0.2592], ["O", 0.0996, 0.4441, 0.4433], ["Si", 0.9781, 0.913, 0.5043], ["Mg", 0.6083, 0.0575, 0.3846], ["N", 0.7227, 0.9757, 0.3458], ["O", 0.1977, 0.2117, 0.8222], ["Mg", 0.693, 0.6956, 0.5775], ["O", 0.5152, 0.2891, 0.7949], ["Si", 0.5631, 0.393, 0.3696], ["O", 0.6415, 0.4689, 0.8677], ["O", 0.0295, 0.8391, 0.5977], ["N", 0.299, 0.4473, 0.5356], ["O", 0.221, 0.4102, 0.6319], ["Si", 0.3388, 0.8791, 0.642], ["N", 0.2928, 0.0469, 0.7482], ["Si", 0.4683, 0.8562, 0.5672], ["O", 0.8458, 0.1605, 0.2539], ["Mg", 0.219, 0.8303, 0.7634], ["Si", 0.5696, 0.3011, 0.8538], ["Si", 0.4609, 0.1419, 0.7597], ["Si", 0.9364, 0.2604, 0.7283], ["Si", 0.5701, 0.8313, 0.3331], ["O", 0.1291, 0.8232, 0.8349], ["O", 0.9265, 0.3318, 0.5284], ["Mg", 0.128, 0.0966, 0.7507], ["Mg", 0.2509, 0.2405, 0.5107], ["O", 0.5905, 0.4996, 0.4161], ["Si", 0.4368, 0.753, 0.7267], ["Si", 0.4519, 0.5849, 0.514], ["Si", 0.0733, 0.5231, 0.3982], ["O", 0.3081, 0.249, 0.5908], ["O", 0.7118, 0.4495, 0.3427], ["O", 0.0, 0.7817, 0.4904], ["Si", 0.8062, 0.4619, 0.6014], ["O", 0.6934, 0.2025, 0.3337], ["O", 0.9141, 0.7488, 0.6925], ["O", 0.9575, 0.1315, 0.7461], ["O", 0.6904, 0.9785, 0.8225], ["Mg", 0.8154, 0.9636, 0.4064], ["O", 0.4417, 0.8608, 0.3543], ["Si", 0.7127, 0.2888, 0.6861], ["Mg", 0.6812, 0.9718, 0.6675], ["N", 0.6696, 0.2527, 0.479], ["N", 0.6118, 0.872, 0.7342], ["Mg", 0.3614, 0.824, 0.2771], ["Mg", 0.649, 0.0561, 0.2768], ["O", 0.694, 0.7781, 0.4364], ["Mg", 0.597, 0.3968, 0.4931], ["O", 0.886, 0.5084, 0.4644], ["Si", 0.4869, 0.5485, 0.305], ["O", 0.5169, 0.9222, 0.6238], ["O", 0.3971, 0.7905, 0.784], ["N", 0.7825, 0.1861, 0.695], ["N", 0.5108, 0.7464, 0.5392], ["O", 0.1209, 0.6434, 0.514], ["O", 0.3382, 0.5163, 0.2828], ["Mg", 0.6828, 0.8732, 0.4966], ["O", 0.4139, 0.2114, 0.8786], ["Mg", 0.914, 0.1176, 0.3167], ["O", 0.5829, 0.5566, 0.5205], ["O", 0.5422, 0.8287, 0.2746], ["Si", 0.5705, 0.6397, 0.4133], ["O", 0.8393, 0.5408, 0.8049], ["O", 0.02, 0.0919, 0.3676], ["N", 0.4448, 0.0176, 0.4407], ["Si", 0.5643, 0.9331, 0.7849], ["Mg", 0.3241, 0.1464, 0.6778], ["Mg", 0.4809, 0.4099, 0.7467], ["O", 0.5465, 0.2295, 0.7078], ["O", 0.6993, 0.3147, 0.628], ["O", 0.9717, 0.5297, 0.6125], ["O", 0.0031, 0.3949, 0.1981], ["Mg", 0.8106, 0.9463, 0.773], ["O", 0.6858, 0.0192, 0.454], ["O", 0.8739, 0.7262, 0.8722], ["Si", 0.1078, 0.0974, 0.4153], ["N", 0.0864, 0.4021, 0.7091], ["O", 0.4844, 0.5195, 0.618], ["O", 0.0682, 0.628, 0.7517], ["O", 0.766, 0.45, 0.5443], ["Si", 0.9149, 0.4963, 0.7639], ["N", 0.8203, 0.4649, 0.7084], ["O", 0.9724, 0.9833, 0.4501], ["N", 0.9783, 0.9534, 0.805], ["Si", 0.3907, 0.1359, 0.434], ["O", 0.461, 0.0175, 0.2562], ["O", 0.5326, 0.9961, 0.5331], ["H", 0.6869, 0.5727, 0.2641], ["H", 0.0562, 0.496, 0.197], ["H", 0.4343, 0.0864, 0.2498], ["H", 0.624, 0.6665, 0.237], ["H", 0.4026, 0.1797, 0.912], ["H", 0.1326, 0.7552, 0.8564], ["H", 0.8579, 0.4183, 0.9034], ["H", 0.2741, 0.2085, 0.8395]]}, "definitions": "The barrier for holes is the channel's valence edge less the insulator's, and that for electrons is the insulator's conduction edge less the channel's. By our own rule, the glass's valence edge passes over one filled level for every 20 anions, which in oxides usually puts it 0.2 to 0.7 eV under the highest, and with nitrogen can put it further. Its conduction edge passes over up to as many empty levels that are spread over fewer than ten atoms.", "run_times": ["r²SCAN and HSE06 on the channel in our DFT code, 2 runs (3 to 12 atoms): 8 to 30 s each on 16 vCPUs (AMD EPYC, Intel Xeon).", "melt, quench and vibrations of the glass with PET-MAD, 6 runs (123 atoms): 1,501 to 3,233 s each on 4 vCPUs (AMD EPYC, Intel Xeon).", "r²SCAN relaxation of the glass in our DFT code, 6 runs (123 atoms): 155 to 397 s each on 16 vCPUs (AMD EPYC).", "levels of the glass in our DFT code, once with HSE06 and twice with dielectric-dependent PBE0, 6 runs (123 atoms): 202 to 464 s each on 16 vCPUs (AMD EPYC, Intel Xeon).", "melt and quench of the film with PET-MAD, 16 runs (147 atoms): 1,793 to 3,289 s each on 4 vCPUs (AMD EPYC).", "relaxation of the sheet on the film with PET-MAD and D3, 16 runs (183 atoms): 281 to 865 s each on 4 vCPUs (AMD EPYC, Intel Xeon).", "r²SCAN+rVV10 relaxation of the stack in our DFT code, 16 runs (183 atoms): 48 to 114 s each on 16 vCPUs (AMD EPYC)."]}